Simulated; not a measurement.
{"formula": "Ba2MnPd3Sb4", "space_group": "P-4m2", "property": "surface energy and work function", "of": {"face": "(1 1 2)", "termination": "PdSb, with Ba2MnPdSb2 at 0.71 Å beneath it as cut"}, "method": {"name": "r²SCAN+rVV10 on a slab", "program": "dft", "known_error": "In our r²SCAN tests on four faces of Fe and Ni, work functions were 0.25 to 1.0 eV too low, and Fe's mean surface energy matched measurement; other magnets' are untested."}, "notes": ["The slab was started in the crystal's magnetic order, and no other was tried at the face.", "The surface stress is rough: in our test on one face of a metal, it went from 0.8 to 1.9 N/m with the mesh and the thickness.", "The moments are sizes, for each element's outermost atoms, however deep those lie. Each is within a sphere whose radius is about 0.4 of its atom's shortest bond, so a change in that bond at the face changes the value by that alone.", "The cut breaks 9.3 Ba–Sb (3.58 to 3.63 Å), 7.0 Ba–Pd (3.62 to 3.63 Å), 7.0 Pd–Sb (2.71 to 2.76 Å), 2.3 Ba–Mn (3.63 Å) and 2.3 Mn–Sb (2.76 Å) bonds per nm², besides 2.3 Mn–Pd (3.33 Å) contacts, for the two new faces together.", "The slab is bare and stoichiometric. A learned potential (PET-OMat) chose its cut and starting positions, from which r²SCAN+rVV10 relaxed it. A reconstruction may have been missed, and no other thickness was tried.", "The values leave out spin–orbit coupling.", "The remaining notes are on the crystal's structure and ground state.", "r²SCAN+rVV10 can give a metal moments that are too large, or that the real one lacks, and can choose the wrong order."], "caution": "The crystal's structure or ground state is in some doubt; see the notes after the results.", "structure": {"cell": {"a": 4.713, "c": 11.041}, "sites": [["Ba", "2g", 0, 0.5, 0.2501], ["Mn", "1a", 0, 0, 0], ["Pd", "1b", 0.5, 0.5, 0], ["Pd", "2g", 0, 0.5, 0.6214], ["Sb", "1c", 0.5, 0.5, 0.5], ["Sb", "1d", 0, 0, 0.5], ["Sb", "2g", 0, 0.5, 0.8694]], "relaxed_in": "r²SCAN+rVV10", "starting_structure": "a calculated one from the Alexandria database", "slab": {"atoms": 80, "thickness_A": 11.4, "surface_cell": {"a": 6.67, "b": 25.79, "gamma": 90.0}}}, "values": {"surface_energy_J_per_m2": 0.86, "work_function_eV": 3.85, "tensile_surface_stress_averaged_over_directions_N_per_m": 0.3, "outer_atoms_move_out_from_slab_middle_A": {"Sb": -0.14, "Pd": -0.39}, "moment_within_spheres_of_topmost_atoms_μB": {"Mn": 4.05}, "their_moment_within_spheres_in_the_crystal_μB": {"Mn": 4.13}}, "ground_state": {"method": "r²SCAN+rVV10", "program": "dft", "energy_above_hull_meV_per_atom": 0, "magnetic_order": "antiferromagnetic", "kind_of_order_is_decided_in_this_method": false}, "notes_on_the_results": {"notes": ["The remaining notes are on the crystal's structure and ground state.", "The magnetic order is undecided, since the lowest states are too close to rank with confidence."]}, "run_times": {"this_property": ["The learned potential PET-OMat, first guess at the structure, which DFT may not use (20 atoms): 9 s on 4 vCPUs (AMD EPYC).", "The learned potential PET-OMat, screening and relaxations of candidate slabs, 3 runs (at most 96 atoms): from 40 s (1 face) to 2.3 min (9 faces) on 16 vCPUs (AMD EPYC), summing to 4.3 min.", "r²SCAN+rVV10 relaxation in a fixed cell (80 atoms, 12 k-points, spin-polarised, cell with vacuum, 6 steps): 3.8 min on 32 vCPUs (AMD EPYC).", "r²SCAN+rVV10 relaxation in a fixed cell, 3 runs (spin-polarised, cell with vacuum): from 55 s (20 atoms, 64 k-points, 4 steps) to 3.0 min (60 atoms, 16 k-points, 5 steps) on 16 vCPUs (AMD EPYC), summing to 5.6 min.", "r²SCAN+rVV10 single point, 8 runs (spin-polarised): from 44 s (20 atoms, 432 k-points) to 15 min (80 atoms, 27 k-points, cell with vacuum) on 16 vCPUs, summing to 48 min.", "Together these used 17 vCPU-hours.", "These runs were for 4 cuts of its faces together."]}}